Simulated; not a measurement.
{"formula": "MgRuP", "space_group": "Pnma", "property": "plasma frequency and Fermi velocity", "method": {"name": "r²SCAN", "program": "The DFT code and BoltzTraP2 26.3.1", "known_error": "In our tests on 28 metals, its plasma frequencies missed the measured ones by 13% in the median and were mostly too high, most of all in the magnets Fe and FeSn, at 1.7 and 2.6 times the measured."}, "notes": ["BoltzTraP2 interpolated the bands from 495 irreducible k-points. The sums over the Fermi surface are at 300 K, without spin–orbit coupling. The plasma frequency is Drude's, unscreened. All electrons are taken to have one mean free path λ, which isn't calculated. Correlations that make electrons heavier are left out."], "structure": {"cell": {"a": 6.493, "b": 3.885, "c": 6.942}, "sites": [["Mg", "4c", 0.0172, 0.25, 0.1666], ["Ru", "4c", 0.1523, 0.25, 0.5487], ["P", "4c", 0.2935, 0.25, 0.8683]], "relaxed_in": "r²SCAN", "starting_structure": "a calculated one from the Open Quantum Materials Database"}, "values": {"plasma_frequency_eV": 3.69, "rms_fermi_velocity_1e5_m_per_s": 4.35, "resistivity_times_mean_free_path_1e-16_ohm_m2": 16.7, "lowest_plasma_frequency_eV": 3.11, "highest_plasma_frequency_eV": 4.63, "resistivity_times_mean_free_path_along_best_axis_1e-16_ohm_m2": 10.7, "resistivity_times_mean_free_path_along_worst_axis_1e-16_ohm_m2": 25.6}, "ground_state": {"method": "r²SCAN", "program": "dft", "energy_above_hull_meV_per_atom": 0, "magnetic_order": "none"}, "notes_on_the_results": {"notes": ["The plasma frequency is 4.63 eV along b, 3.11 along a and 3.11 along c, with a root mean square of 3.69. On their own k-mesh, these sums have 0.40 states per eV and atom at the Fermi level.", "The resistivity times λ is 10.7 × 10⁻¹⁶ Ω m² along b, 21.2 along a and 25.6 along c, with a harmonic mean of 16.7."]}, "run_times": {"this_property": ["r²SCAN single point with band energies, 5 runs (12 atoms, 240 k-points): from 8 s (bands at 208 k-points) to 13 s (bands at 320 k-points) on 16 vCPUs (AMD EPYC), summing to 56 s.", "BoltzTraP2, band interpolation and Boltzmann transport, 3 runs (12 atoms, 4 bands): from 3 s (90 irreducible k-points) to 5 s (495 irreducible k-points) on 4 vCPUs, summing to 11 s.", "Together these used 16 vCPU-minutes."]}}